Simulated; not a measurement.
{"formula": "CaFeOS", "space_group": "P6_3mc", "property": "magnetic ground state among collinear orders", "method": {"name": "r²SCAN", "program": "dft", "known_error": "On insulators without a U in our tests, it told rightly whether a magnet has a net moment or is an antiferromagnet in 124 of 135, missed measured ordered moments by 0.4 μB on average, and gave an order to 9 of 22 that really have none. Its competing phases and elements may have used one too. Put on one zero, their energies agreed within 0.13 meV per atom in nine of ten, but about one magnetic run in fifty ended in another state."}, "notes": ["The moments are spins alone, and a site's is that within a sphere whose radius is about 0.4 of its atom's shortest bond.", "r²SCAN puts the magnetic metals Cr, Fe and Co too low in energy beside many of their compounds, so this crystal's energy above the hull may be too high."], "caution": "Some of these results are doubtful; see the notes after them.", "values": {"magnetic_order": "antiferromagnetic", "kind_of_order_is_decided_in_this_method": true, "net_moment_μB_per_formula_unit": 0.0, "site_moments_μB": {"Fe": [2.95, -2.95], "O": [0.14, -0.14]}, "list_of_orders_from_another_structure_or_filling": [{"order": "spins opposed in 2/3 of the Fe–Fe pairs at 3.75 Å, all at 5.55 Å and 1/3 at 6.50 Å", "energy_meV_per_magnetic_atom": -177}, {"order": "the ground state's order (spins opposed in 2/3 of the Fe–Fe pairs at 3.75 Å, all at 5.55 Å and 2/3 at 6.50 Å)", "energy_meV_per_magnetic_atom": -177}, {"order": "spins opposed in 2/3 of the Fe–Fe pairs at 3.75 Å, half at 5.55 Å and 1/3 at 6.50 Å", "energy_meV_per_magnetic_atom": -177}, {"order": "spins opposed in 2/3 of the Fe–Fe pairs at 3.75 Å, none at 5.55 Å and 1/3 at 6.50 Å", "energy_meV_per_magnetic_atom": -177}, {"order": "parallel spins", "energy_meV_per_magnetic_atom": 0}]}, "structure": {"cell": {"a": 3.753, "c": 11.154}, "sites": [["Ca", "2b", "1/3", "2/3", 0], ["Fe", "2a", 0, 0, 0.2342], ["O", "2a", 0, 0, 0.0678], ["S", "2b", "1/3", "2/3", 0.3164]], "relaxed_in": "r²SCAN", "starting_structure": "a measured one from the Crystallography Open Database"}, "ground_state": {"method": "r²SCAN", "program": "dft", "energy_above_hull_meV_per_atom": 44}, "notes_on_the_results": {"notes": ["By their coarse meshes of k-points, the list's energies can be several meV off.", "Spins are opposed in 2/3 of the Fe–Fe pairs at 3.75 Å. The spins form alternating (102) layers, 2.8 Å apart.", "This is the lowest state found from ten collinear starts. The list's distances and energies, per Fe, are from rougher runs with fewer k-points, on the structure to which parallel spins first relaxed. With the two compared states relaxed and with the full k-points, this state lies 57 meV per Fe below parallel spins. The order that is lowest in the list has no final run to set against this one, so the pattern of the opposed spins is in doubt. The list leaves out further states, from −176 up. In the list, the state at 0 is a metal.", "Parallel spins gain 139 meV per Fe by a distortion that changes the crystal's symmetry, to which an opposed order led, and the comparison allows for that.", "In its magnetic order, a distortion shifts atoms by up to 0.08 Å, which is averaged out in the structure that is given.", "The list is from before parallel spins gained 139 meV per Fe, so its differences hold much of that gain, and aren't couplings of the spins.", "Without a U, the gap in r²SCAN of a compound with moments on an open d shell can be several times too narrow."]}}